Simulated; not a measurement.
{"formula": "NiRu4Al5", "space_group": "P4/mmm", "property": "Mössbauer parameters", "of": {"nucleus": "99Ru"}, "method": {"name": "r²SCAN", "program": "dft", "known_error": "In our tests its isomer shifts missed 11 measured ones by 0.06 mm/s on average, of a range of 1.9."}, "notes": ["The parameters are for atoms at rest. Velocities are for the γ ray of 89.4 keV. The coupling is eQVzz, for the excited level's tabulated quadrupole moment Q of +231 mb (Stone, IAEA, INDC(NDS)-0833, 2021). A site's number counts its element's sites in the structure's order.", "The isomer shift is against Ru metal, from the density at the nucleus by a straight line that is fitted to the measured shifts of 11 sites. Four of those are complex ions, which we calculated in salts of our own choice. We haven't compared this nucleus's calculated couplings with measured ones."], "values": {"sites": {"Ru1": {"isomer_shift_mm_per_s": -0.39, "quadrupole_coupling_mm_per_s": 0.11, "Vzz_1e21_V_per_m2": 1.39, "asymmetry": 0, "Vzz_axis": "along c (towards a neighbouring Ni)"}, "Ru2": {"isomer_shift_mm_per_s": -0.38, "quadrupole_coupling_mm_per_s": 0.0, "Vzz_1e21_V_per_m2": -0.055, "asymmetry": 0, "Vzz_axis": "along c"}}, "mean_isomer_shift_mm_per_s": -0.38}, "structure": {"cell": {"a": 2.979, "c": 14.639}, "sites": [["Ni", "1a", 0, 0, 0], ["Ru", "2g", 0, 0, 0.1932], ["Ru", "2g", 0, 0, 0.3981], ["Al", "1d", 0.5, 0.5, 0.5], ["Al", "2h", 0.5, 0.5, 0.0973], ["Al", "2h", 0.5, 0.5, 0.2965]], "relaxed_in": "r²SCAN", "starting_structure": "a calculated one from the Alexandria database"}, "ground_state": {"method": "r²SCAN", "program": "dft", "energy_above_hull_meV_per_atom": 31, "magnetic_order": "none"}, "notes_on_the_results": {"notes": ["At Ru1, a coarser mesh of k-points changes the quadrupole coupling by 0.01 mm/s.", "By Löwdin's projections, Ru1's d orbitals hold 7.66 electrons, and dxy + dx²−y² − (dxz + dyz)/2 − dz² is −0.03, with z along the axis of Vzz; Ru2's d orbitals hold 7.60 electrons, and dxy + dx²−y² − (dxz + dyz)/2 − dz² is −0.01, with z along the axis of Vzz. These counts move charge from anions to cations, so they compare only between sites with like neighbours, and to about 0.03 electron. A positive imbalance makes Vzz more positive, but uneven p orbitals, which aren't counted, often outweigh it."]}, "run_times": {"this_property": ["r²SCAN single point with electric field gradients (10 atoms, 2,888 k-points): 13 s on 16 vCPUs (AMD EPYC).", "r²SCAN single point with electric field gradients (10 atoms, 1,350 k-points): 26 s on 4 vCPUs (AMD EPYC).", "r²SCAN single point (10 atoms, 676 k-points): 22 s on 4 vCPUs (AMD EPYC).", "Together these used 6.7 vCPU-minutes."]}}